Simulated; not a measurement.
{"formula": "Sm10Au3As8O10", "space_group": "I4/m", "property": "orbital make-up of the electronic states", "method": {"name": "r²SCAN, with Löwdin's projections of the states", "program": "our DFT code", "known_error": "In our tests on 61 crystals, our DFT code and VASP agreed within 0.05 eV on a centre and 1 point on a share nine times in ten, but another choice of orbitals often changes a share by 10 to 60% of itself, and typically moves a centre by 0.1 eV, or by 0.3 for an early metal's d and 0.7 for a metal's p."}, "notes": ["Our DFT code projects the states on free atoms' orbitals, made orthogonal by Löwdin's method, and our own script averages over energy, so counts and shares are approximate.", "A shell's centre is the mean energy of the middle 80% of its filled states, over all its element's atoms, and its marks are the means around their 10% and 90% points. Its count includes its share of the bonds, so a formally empty shell has one too.", "What a shell has below the lowest energy that is counted, as in the 2s bands of N, O and F, is left out, so its count can be short.", "Energies are from the Fermi level, and states are counted down to −12 eV, or −17 for As 4s. A shell may have gaps between its marks, so its centre is a mean and needn't be a level. Weight in a distant band can pull a mark far out, and the centre too.", "Densities of states are of both spins, and are converged to about 5%, except beside narrow peaks and in dips. Those at the Fermi level are averaged over about 0.1 eV, so beside a steep edge they take in its tail.", "The rest of the states lies in shells that aren't named, such as most elements' outer s, or in no orbital, as between the atoms. Most metals' empty p shells aren't projected on, so their neighbours' counts and shares take in part of that weight.", "The d shell of Sm is wide enough to take in part of the neighbours' states, so its weight in the filled states and at the Fermi level can be too high.", "These states are calculated without spin–orbit coupling, which would split Au 5d.", "The remaining notes are on the crystal's structure and ground state.", "Sm is calculated as trivalent, with its 4f electrons held in the core, so their moment and levels are left out. Its PAW file is pslibrary's, regenerated with an added f projector that was set by agreement with VASP.", "The ground state's values with spin–orbit coupling are our DFT code's without it, plus the changes that VASP finds in r²SCAN, since our DFT code can't add it with our PAW files that hold 4f electrons in the core."], "values": {"filled_shells": {"Sm 5d": {"electrons_per_atom": 1.4, "centre_eV": -4.73, "lower_mark_eV": -6.2, "upper_mark_eV": -1.8}, "Au 5d": {"electrons_per_atom": 9.5, "centre_eV": -5.53, "lower_mark_eV": -6.5, "upper_mark_eV": -3.9}, "As 4s": {"electrons_per_atom": 1.7, "centre_eV": -11.12, "lower_mark_eV": -13.0, "upper_mark_eV": -5.4}, "As 4p": {"electrons_per_atom": 3.6, "centre_eV": -3.22, "lower_mark_eV": -6.4, "upper_mark_eV": -1.1}, "O 2p": {"electrons_per_atom": 4.8, "centre_eV": -4.76, "lower_mark_eV": -5.7, "upper_mark_eV": -3.7}}, "states_at_the_fermi_level_per_eV_per_atom": 0.05, "mean_states_per_eV_per_atom_in_ranges_from_the_fermi_level": {"−1.5 to 0 eV": 0.2, "−0.3 to 0 eV": 0.053, "0 to 0.3 eV": 0.062, "0 to 1.5 eV": 0.16}, "shares_at_the_fermi_level_percent": {"As 4p": 57, "Au 5d": 14, "Sm 5d": 10, "As 4s": 9, "O 2p": 1, "the rest": 9}, "states_at_the_fermi_level_per_eV_per_atom_of_its_element": {"Sm 5d": 0.015, "Au 5d": 0.07, "As 4s": 0.018, "As 4p": 0.11, "O 2p": 0.002}}, "structure": {"cell": {"a": 9.126, "c": 14.411}, "sites": [["Sm", "4e", 0, 0, 0.3369], ["Sm", "16i", 0.0994, 0.2948, 0.1759], ["Au", "2a", 0, 0, 0], ["Au", "4c", 0, 0.5, 0], ["As", "8h", 0.1285, 0.7516, 0], ["As", "8h", 0.2666, 0.4059, 0], ["O", "4d", 0, 0.5, 0.25], ["O", "16i", 0.1005, 0.8027, 0.2543]], "relaxed_in": "r²SCAN", "starting_structure": "a calculated one from the Materials Project"}, "ground_state": {"method": "r²SCAN", "program": "our DFT code", "energy_above_hull_meV_per_atom": 0, "magnetic_order_without_4f_moments": "none"}, "notes_on_the_results": {"notes": ["Within 1.5 eV of the Fermi level the density of states, per eV and atom and averaged over about 0.1 eV, is highest (0.38) at −0.95 eV. It stays above half of that from −1.98 to −0.83 eV, which reaches beyond those 1.5 eV. Within 1.5 eV of the Fermi level it is lowest (0.050) at the Fermi level."]}, "run_times": {"this_property": ["Our DFT code, r²SCAN single point with density of states (31 atoms, 5×5×5 k-mesh, 9×9×9 k-mesh for the density of states): 2.1 min on 16 vCPUs (AMD EPYC)."]}}